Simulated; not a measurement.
{"formula": "KTlGeS3", "space_group": "C2/m", "property": "refractive index and optical absorption", "method": {"name": "r²SCAN+rVV10 by independent particles, moved to HSE06's gap, without excitons, local fields, phonons or spin–orbit coupling", "program": "dft", "known_error": "In our tests on 54 crystals with direct gaps over 1.2 eV, it missed the refractive index measured below the gap by 3% on average, while Abbe numbers were about a quarter too high, and absorption near the edge was often only half the measured."}, "notes": ["If p, d or f levels of Tl form a band edge, spin–orbit coupling mixes them, which can brighten a weak or forbidden transition, though not one that parity forbids.", "The onsets share the error of HSE06's gap. In our tests on 150 semiconductors to which it gave 1 to 4 eV, HSE06 missed the measured gap by 0.3 eV on average, and was up to about 1 eV too narrow in ionic ones.", "Coordinates of k are in the reciprocal axes of the conventional cell.", "The remaining notes are on the crystal's structure and ground state.", "The gap in r²SCAN+rVV10 is typically 20 to 30% too narrow, by our tests."], "caution": "Some of these results are doubtful; see the notes after them.", "structure": {"cell": {"a": 12.674, "b": 6.643, "c": 9.235, "beta": 123.27}, "sites": [["K", "4i", 0.2, 0, 0.8241], ["Tl", "4i", 0.4009, 0, 0.6109], ["Ge", "4i", 0.1161, 0, 0.1879], ["S", "4g", 0, 0.2523, 0], ["S", "4i", 0.1063, 0, 0.4147], ["S", "4i", 0.3045, 0, 0.235]], "relaxed_in": "r²SCAN+rVV10", "starting_structure": "a calculated one, made by putting other elements into a structure from the Materials Project or the Crystallography Open Database and relaxing it with the learned potential PET-OMat"}, "values": {"refractive_index_at_long_wavelengths": 2.32, "electronic_permittivity": 5.37, "refractive_index_at_589_nm": 2.47, "refractive_index_at_589_nm_by_polarisation": {"along b": 2.4, "at 23° from a": 2.43, "at 56° from c": 2.59}, "birefringence_at_long_wavelengths": 0.159, "birefringence_at_589_nm": 0.188, "abbe_number": null, "onset_of_direct_absorption_at_1_per_μm_eV": 2.99, "onset_above_band_gap_eV": 0.55, "onset_of_direct_absorption_at_10_per_μm_eV": 3.24, "direct_absorption_at_589_nm_per_μm": 0, "efficiency_of_an_ideal_solar_cell_0.5_μm_thick_by_direct_absorption_percent": 4.0}, "ground_state": {"method": "r²SCAN+rVV10", "program": "dft", "energy_above_hull_meV_per_atom": 0, "magnetic_order": "none"}, "notes_on_the_results": {"notes": ["Every transition is moved up by 0.53 eV, which makes the least direct gap 2.84 eV, as in HSE06. The band gap in HSE06 is 2.44 eV, and without phonons nothing is absorbed between the two.", "The transition across r²SCAN+rVV10's least direct gap, at the zone-boundary point k = (0, 0, 0.5), is forbidden or nearly so: its Kane energy 2|p|²/m is under 0.01 eV. The first transition at that point whose mean Kane energy is 1 eV or more lies 0.69 eV higher.", "The polarisations' onsets lie close together: their spread, from where one reaches 1 per μm to where all do, is 0.04 eV.", "Up to 10 eV, the mean ε₂, smoothed by 0.1 eV, has peaks of 6.9 at 5.8 eV and 8.0 at 7.0 eV.", "The mean index rises by 0.1508 from 656 to 486 nm, for an Abbe number of 9.8, which doesn't count, since with phonons the crystal would absorb some of that light across its indirect gap.", "Sunlight (AM1.5G) offers 7.0 mA/cm² above the band gap of 2.44 eV, of which a film 500 nm thick on a mirror, with no reflection at its front, absorbs 2.1 by direct transitions. With only the radiative loss of a perfect absorber with that gap, a film's efficiency would be 4.0%. With so indirect a gap a real film also absorbs with a phonon's help, as silicon does, and could be far more efficient."]}, "run_times": {"this_property": ["HSE06 single point with band energies (12 atoms, 36 k-points, bands at 5 k-points): 26 s on 16 vCPUs (AMD EPYC).", "r²SCAN+rVV10 single point with independent-particle optics (12 atoms, 60 k-points, 113 bands, k·p interpolation between the k-points): 65 s on 4 vCPUs (AMD EPYC).", "r²SCAN+rVV10 single point with independent-particle optics (12 atoms, 60 k-points, 1 k-point for the optics, 22 empty bands): 45 s on 4 vCPUs (Intel Xeon).", "Together these used 14 vCPU-minutes."]}}